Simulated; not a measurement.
{"formula": "K6MgS4", "space_group": "P6_3mc", "property": "effective masses", "method": {"name": "r²SCAN+rVV10 without spin–orbit coupling or phonons, as the bare bands' conductivity masses, averaged over each edge's carriers at 300 K", "program": "The DFT code and BoltzTraP2 26.3.1", "known_error": "We have no test on bands as narrow as its holes', whose masses depend strongly on the functional, and whose real carriers often hop as small polarons, while in our tests the electrons' masses of 12 semiconductors were 8% off HSE06's."}, "notes": ["A carrier's mass is the harmonic mean over directions.", "The distance to the next band is the least at one k-point, among the states within 0.1 eV of the edge.", "The remaining notes are on the crystal's structure and ground state.", "The gap in r²SCAN+rVV10 is typically 20 to 30% too narrow, by our tests."], "caution": "Some of these results are doubtful; see the notes after them.", "structure": {"cell": {"a": 9.866, "c": 7.593}, "sites": [["K", "6c", 0.1466, 0.8534, 0], ["K", "6c", 0.4712, 0.5288, 0.3186], ["Mg", "2b", "1/3", "2/3", 0.7036], ["S", "2b", "1/3", "2/3", 0.0302], ["S", "6c", 0.1951, 0.8049, 0.6029]], "relaxed_in": "r²SCAN+rVV10", "starting_structure": "a calculated one from the Alexandria database"}, "values": {"electron_mass_mₑ": 0.48, "electron_masses_by_direction_mₑ": {"in the ab plane": 0.46, "along c": 0.51}, "electron_density_of_states_mass_mₑ": 0.46, "effective_density_of_conduction_states_at_300_K_per_cm3": 7.8e+18, "conduction_bottom_at": "Γ", "distance_to_the_next_conduction_band_eV": 1.23, "hole_mass_mₑ": 5.4, "hole_masses_by_direction_mₑ": {"in the ab plane": 15, "along c": 2.4}, "hole_density_of_states_mass_mₑ": 7.3, "effective_density_of_valence_states_at_300_K_per_cm3": 4.9e+20, "valence_top_at": "Γ", "distance_to_the_next_valence_band_eV": 0.0}, "ground_state": {"method": "r²SCAN+rVV10", "program": "dft", "energy_above_hull_meV_per_atom": 0, "magnetic_order": "none"}, "notes_on_the_results": {"notes": ["A check of the slopes at some points suggests that the interpolation makes the holes about 8% too heavy."]}, "run_times": {"this_property": ["r²SCAN+rVV10 single point with band energies, 5 runs (22 atoms, 3×3×3 k-mesh): from 13 s (bands at 20 k-points) to 71 s (bands at 320 k-points) on 16 vCPUs (AMD EPYC), summing to 3.0 min.", "BoltzTraP2, band interpolation and Boltzmann transport (22 atoms, 13 bands, 109 irreducible k-points): 6 s on 4 vCPUs (AMD EPYC).", "Together these used 48 vCPU-minutes."]}}